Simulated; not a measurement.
{"formula": "CsCN7", "space_group": "P2_12_12_1", "property": "Pockels effect", "method": {"name": "r²SCAN perturbation theory for χ⁽²⁾, the Raman tensors, the Born charges and the vibrations at Γ, in a clamped cell at 0 K and at low optical frequency", "program": "The DFT code, with our own scripts for combining those by Veithen, Gonze and Ghosez's formula", "known_error": "The error of these figures isn't known, since our tests against measurement counted no such run."}, "notes": ["The remaining notes are on the crystal's structure and ground state.", "The gap in r²SCAN is typically 20 to 30% too narrow, by our tests."], "caution": "Some of these results are doubtful; see the notes after them.", "structure": {"cell": {"a": 4.32, "b": 7.229, "c": 18.715}, "sites": [["Cs", "4a", 0.0808, 0.1415, 0.1723], ["C", "4a", 0.1746, 0.8425, 0.887], ["N", "4a", 0.0409, 0.0413, 0.4761], ["N", "4a", 0.0439, 0.4273, 0.9874], ["N", "4a", 0.0462, 0.0018, 0.8663], ["N", "4a", 0.0767, 0.6974, 0.8495], ["N", "4a", 0.1087, 0.1801, 0.4416], ["N", "4a", 0.1259, 0.2712, 0.6968], ["N", "4a", 0.1442, 0.4505, 0.6868]], "relaxed_in": "r²SCAN", "starting_structure": "a measured one from the Crystallography Open Database"}, "values": {"largest_r_pm_per_V": null, "largest_n3r_pm_per_V": null, "largest_n3r_over_the_permittivity_along_the_field_pm_per_V": null}, "ground_state": {"method": "r²SCAN", "program": "dft", "energy_above_hull_meV_per_atom": 363, "magnetic_order": "none"}, "notes_on_the_results": {"notes": ["This run failed a check, so its figures are only in these notes, as calculated, and aren't given as values. The polar vibrations' springs are so weak, above all that of the one at 27 cm⁻¹, that an error of 0.06 eV/Å² in the force constants could change the result by more than a quarter. That vibration's kinetic energy is 70% Cs and 28% N.", "The electrons' response keeps r²SCAN's own gap, which is about 3.7 eV on its k-mesh, though a mesh can miss the band edges. The cell is clamped, as above its acoustic resonances, so the part that a piezoelectric strain adds is left out.", "r in pm/V, with its electrons' and its ions' parts in brackets, and x, y and z along a, b and c: r₄₁ = −0.51 (+0.43, −0.95), r₅₂ = +0.30 (+0.48, −0.18), r₆₃ = +0.04 (+0.49, −0.45), and symmetry gives the rest.", "The largest coefficient for any polarisation of the light and direction of the field is 0.51 pm/V, for light polarised at θ = 45° from z and φ = 90° from x, and a field along a. The clamped permittivity along that field is 4.76.", "Of that coefficient, taken as positive, the electrons give −0.43 pm/V and the ions +0.95. The ions' largest parts come from the vibrations at 56 cm⁻¹ (+1.17 pm/V, with its kinetic energy 67% on N and 30% on Cs), 99 cm⁻¹ (−0.60 pm/V, with 72% on N and 23% on Cs) and 27 cm⁻¹ (+0.59 pm/V, with 70% on Cs and 28% on N). With the force constants stiffer by an assumed error of 0.06 eV/Å², the largest r would be about 0.11 pm/V. With them as much softer, it could change far more.", "The electrons' refractive index n at low frequency is 1.542 for light polarised along a, 1.613 along b and 1.642 along c. A field E changes the refractive index n by −n³rE/2.", "The product n³r reaches 2.20 pm/V, for about the same light and field as r.", "The ratio of n³r to the clamped permittivity along the field reaches 0.46 pm/V, for about the same light and field as r."]}, "run_times": {"this_property": ["r²SCAN DFPT Raman tensors and χ⁽²⁾ with their ground state (36 atoms, 12 k-points, further k-points of its own for the field's response): 2.2 min on 16 vCPUs (AMD EPYC).", "r²SCAN DFPT Γ-point phonons, permittivity and Born charges with their ground state (36 atoms, 16 k-points, further k-points of its own for the field's response): 1.8 min on 16 vCPUs (AMD EPYC).", "Together these used 63 vCPU-minutes."]}}